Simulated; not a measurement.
{"property": "capture of carriers at a defect's level", "host": "β-Si₃N₄", "formula": "Si3N4", "space_group": "P6_3/m", "defect": "an interstitial O next to an interstitial O", "symbol": "O_i–O_i", "level": "(0/-1)", "method": "Every value is calculated by DFT, and not measured, in our plane-wave PAW DFT code. Each is under its method's name: the screened hybrid HSE06; DD-r²SCAN, which is r²SCAN with a share of 1/ε∞ = 0.248 of unscreened exact exchange; the middle-range hybrid HISS; or plain r²SCAN, whose gap is too narrow. The cell has 168 sites, on r²SCAN's lattice, with one mean-value k-point and smooth cutoffs centred on 510 eV (HSE06 and HISS) and 540 eV (DD-r²SCAN and r²SCAN). Each charge's start came from a search of many sites, shapes and spins in r²SCAN and HSE06, on an earlier build. HSE06 relaxed those starts. To find two states that a downhill path joins, one charge's structure is then given the other charge and relaxed. Each method relaxed both states at those spins, and followed each along the line through the minima, with closed shells kept unpolarised. Lower electronic states were searched for at both minima's structures, and not at the other points. The points take a looser SCF tolerance than the default, which moved a test's energy by under 0.2 meV. Where the carrier leaves its orbital on the defect, the difference of the two curves is extended as a straight line. Levels have Kumagai and Oba's correction (Phys. Rev. B 89, 195205), and count from that method's own band edges. The ions beyond the cell are added, as a second vibration that a point charge displaces, to the relaxation energies, Huang–Rhys factors, light, barriers and cross-sections. Cross-sections follow Alkauskas, Yan and Van de Walle (Phys. Rev. B 90, 075202), on each method's anharmonic curves. All take HSE06's electron–phonon coupling with the bands within 26 meV of the edge, uncorrected for the cell's charge, and a point charge's Sommerfeld factor at HSE06's harmonic mean mass. That analysis is by our own code. There is no spin–orbit coupling, dispersion term, vibrational entropy or narrowing of the gap by vibrations.", "lab_check": {"result": "This kind missed most of the marks that were set before it was compared with measurements. Only its levels passed. The figures are HSE06's, mostly for Si, Ge and GaN, and no gate oxide or silicon nitride was checked.", "levels": "Passed in HSE06 and DD-r²SCAN, and missed in the other two. 55 of 57 were found, and missed by 0.13 eV on average (10% of the gap), and by up to 0.67. DD-r²SCAN's missed by 0.13, HISS's by 0.18 and r²SCAN's by 0.28. Differences within a host missed by 0.14 eV, which is 90% of their mean size, though those over 0.2 eV had the right sign in 93% of pairs. The only three in oxides (Ga₂O₃ and ZnO) were all about 0.4 eV too shallow (34 to 71% of their depth). HSE06's gaps of GaN and AlN are 8% too narrow, and the other hybrids' 5 to 16% too wide. Oxides' gaps may be further off.", "relaxation_energies": "Missed. 20 were too large by 0.17 eV on average (53% of the measured mean), as an offset and not a factor, and the other hybrids' were larger still. In GaN about 0.07 eV of that comes from how the measured ones are defined. Changes within a host were good to 28%, and those over 0.1 eV had the right sign in 96% of pairs. Ten phonon energies were 37% too low, largely as they leave out the ions beyond the cell.", "light": "Missed. All 16 energies were too low, by 0.45 eV on average (17%; DD-r²SCAN's missed by 12% and HISS's by 11%) and by up to 1.3 in ZnO, though changes over 0.2 eV within a host all had the right sign. Ten widths in GaN were within 11% on average, but their order was unreliable.", "cross_sections": "Missed badly. 30 of 44 got a value. The 16 that release under three times their relaxation energy were off by a median factor of 10, and by up to 10⁵. The other 14 were off by a median factor of about 6,000, and by up to 10¹⁰ or more, nearly all too low, as were all 7 at attractive centres.", "barriers": "Missed. The cross-sections' own had a value for only 11, which missed by 0.02 eV on average, or as much as their size. Of the 16 classical barriers on the curves, 8 were under 0.1 eV, and the rest were 0.12 to 2.3 eV. So a high barrier or a small cross-section here doesn't show that the real capture is slow."}, "known_error": "A random sample, of 69 levels of 25 defects, was repeated in HSE06 in a cell about twice as large, at one k-point. In gaps over 2 eV the levels moved by 0.3% of the gap on average, the relaxation energies by 1.5% of their mean and the barriers by 5% of theirs. In narrower gaps those were 1.3%, 7% and 27%, the last mostly in a few cases. Cross-sections typically moved under twofold, but at worst by over 10⁵ (in Ge). By the later, fuller set of those repeats, about one in nine distances between the minima, and one in seven Huang–Rhys factors, moved by 10% or more. Searching 26 crossings in all coordinates changed their barriers by about 20% of their mean, and lowered 5 by over 0.1 eV. In a small cell, VASP's HSE06 repeated 172 sums of the two relaxation energies to 0.3% of their mean in the wider gaps, and to 0.5% in the narrower. In one more it ended in another electronic state, and was 55% higher. A barrier that rests on an extended curve is rough. Searching 61 defects again, with three times the random moves, found a lower state at 7 of their 183 stable charges (4%).", "definitions": "Q is the mass-weighted distance along the straight line from the higher charge's minimum (x = 0) to the lower's (x = 1). A charge's relaxation energy is its energy at the other's structure above its own minimum. Its phonon energy is from the cell's curvature along Q about that minimum, and its Huang–Rhys factor counts the phonons in its relaxation. A barrier on the curves is the least classical energy at which the two states meet, with the carrier at its band's edge. Tunnelling or a crossing off the line can make a real activation energy far lower, and a repulsive centre's field adds to it. Marcus's is (released − λ)²/4λ, for the mean relaxation energy λ, where the two are within twofold. A capture is inverted if it releases more than the final charge's relaxation energy. Light's energies are vertical ones, between the level and that band's edge. They're given where they lie in the gap and both charges keep the carrier on the defect, and don't show that it glows. A width is at half height, for a Gaussian. It takes one vibration along the line for all those in the cell, and so is narrower than they would give wherever soft and stiff ones both take part. A cross-section is for direct capture by many phonons alone, into one final structure, and is the coefficient over √(3kT/m), with the density-of-states mass. It leaves out capture through excited or hydrogen-like states, other vibrations, Auger capture and light, so a real one can be far larger. The carrier is taken to be in its band, though many oxides trap holes by themselves. A host's atom between the sites, with an empty site beside it, has sometimes just swung aside by about 1 Å, with its bonds whole. A small v is a vacancy.", "notes_with_values_in_HSE06_unless_they_name_another_method": ["Some of these results are doubtful; see the notes after them."], "band_gap_eV": {"HSE06": 5.77, "DD-r²SCAN": 6.95, "HISS": 6.62, "r²SCAN": 4.99}, "level_above_valence_band_eV": {"HSE06": 2.13, "DD-r²SCAN": 2.54, "HISS": 2.51, "r²SCAN": 1.54}, "distance_between_the_minima_u½Å": {"HSE06": 2.75, "DD-r²SCAN": 2.52, "HISS": 2.43, "r²SCAN": 2.79}, "longest_move_of_an_atom_Å": {"HSE06": 0.43, "DD-r²SCAN": 0.39, "HISS": 0.37, "r²SCAN": 0.44}, "part_of_each_relaxation_energy_from_ions_beyond_the_cell_eV": 0.21, "states": [{"charge": 0, "net_spin_μB": 0, "structure_in_HSE06": "One N lies 0.85 Å from a 4-fold site of Si, with 1 N at 1.23 Å and 1 Si at 1.73 Å. One O lies 0.81 Å from a 3-fold site of N, with 2 Si at 1.60 to 1.70 Å. One O lies between the sites, with 2 Si at 1.58 to 1.82 Å. Of the host's other atoms, these have drawn apart: Si–N from 1.73 to 2.75 Å.", "relaxation_energy_eV": {"HSE06": 1.35, "DD-r²SCAN": 1.39, "HISS": 1.46, "r²SCAN": 1.16}, "phonon_energy_meV": {"HSE06": 39, "DD-r²SCAN": 42, "HISS": 43, "r²SCAN": 37}, "Huang_Rhys_factor": {"HSE06": 31.0, "DD-r²SCAN": 30.0, "HISS": 31.0, "r²SCAN": 27.0}}, {"charge": -1, "net_spin_μB": 1, "structure_in_HSE06": "One N lies between the sites, with 1 N at 1.32 Å and 1 Si at 1.68 Å. One O lies between the sites, with 2 Si at 1.60 to 1.67 Å. One O lies between the sites, with 2 Si at 1.59 to 1.77 Å. A 3-fold site of N is empty, 1.70 Å from the N, 1.06 Å from the O and 1.48 Å from the O. Of the host's other atoms, these have drawn apart: Si–N from 1.73 to 2.66 Å.", "relaxation_energy_eV": {"HSE06": 1.37, "DD-r²SCAN": 1.42, "HISS": 1.45, "r²SCAN": 1.3}, "phonon_energy_meV": {"HSE06": 40, "DD-r²SCAN": 44, "HISS": 46, "r²SCAN": 38}, "Huang_Rhys_factor": {"HSE06": 30.0, "DD-r²SCAN": 29.0, "HISS": 29.0, "r²SCAN": 30.0}}], "electron_capture": {"reaction": "O_i–O_i(0) + e⁻ → O_i–O_i(-1)", "centre": "neutral", "energy_released_eV": {"HSE06": 3.64, "DD-r²SCAN": 4.41, "HISS": 4.12, "r²SCAN": 3.45}, "barrier_on_the_curves_eV": {"HSE06": "not found, as the level stops moving", "DD-r²SCAN": "not found, as the level stops moving", "HISS": "not found, as the level stops moving", "r²SCAN": "not found, as the level stops moving"}, "Marcus's_barrier_eV": {"HSE06": 0.95, "DD-r²SCAN": 1.61, "HISS": 1.21, "r²SCAN": 1.01}, "emitted_light_eV": {"HSE06": 2.26, "DD-r²SCAN": 3.0, "HISS": 2.67, "r²SCAN": 2.15}, "its_width_at_0_K_eV": {"HSE06": 0.55, "DD-r²SCAN": 0.58, "HISS": 0.6, "r²SCAN": 0.53}, "absorbed_light_that_frees_the_carrier_eV": {"HSE06": 4.99, "DD-r²SCAN": 5.8, "HISS": 5.58, "r²SCAN": 4.61}, "no_cross_section": "The curves give none."}, "hole_capture": {"reaction": "O_i–O_i(-1) + h⁺ → O_i–O_i(0)", "centre": "attractive", "energy_released_eV": {"HSE06": 2.13, "DD-r²SCAN": 2.54, "HISS": 2.51, "r²SCAN": 1.54}, "barrier_on_the_curves_eV": {"r²SCAN": 0.07}, "Marcus's_barrier_eV": {"HSE06": 0.11, "DD-r²SCAN": 0.23, "HISS": 0.19, "r²SCAN": 0.02}, "emitted_light_eV": {"HSE06": 0.78, "DD-r²SCAN": 1.15, "HISS": 1.04, "r²SCAN": 0.38}, "its_width_at_0_K_eV": {"HSE06": 0.55, "DD-r²SCAN": 0.59, "HISS": 0.63}, "absorbed_light_that_frees_the_carrier_eV": {"HSE06": 3.5, "DD-r²SCAN": 3.96, "HISS": 3.96, "r²SCAN": 2.84}, "doubts_on_the_cross_section": "With the coupling at O_i–O_i(-1) instead, HSE06 gives 7.2e-16 cm². A value over 4.2e-14 cm² passes what s-wave scattering allows at 300 K, so it only shows that the capture is very fast.", "direct_multiphonon_cross_section_at_300_K_cm²": {"HSE06": 1.8e-14, "DD-r²SCAN": 5.9e-16, "HISS": 3e-15, "r²SCAN": 2.6e-13}, "its_range_among_the_hybrids_in_decades": 1.5, "in_HSE06": {"coupling_eV_per_u½Å": 0.048, "coupling_taken_at": "O_i–O_i(0)", "Sommerfeld_factor_at_300_K": 21.0, "coefficient_at_300_K_cm³_per_s": 2.1e-07, "cross_section_cm²": {"150 K": 2.4e-14, "450 K": 1.9e-14}, "its_activation_energy_near_300_K_eV": 0.0}}, "agreement_between_methods": {"the_level_lies": {"in the gap's lower half": "HSE06, DD-r²SCAN, HISS and r²SCAN"}, "the_electron's_capture_is": {"inverted": "HSE06, DD-r²SCAN, HISS and r²SCAN"}, "the_hole's_capture_is": {"inverted": "HSE06, DD-r²SCAN, HISS and r²SCAN"}, "range_of_λ_among_the_hybrids_as_percent_of_its_mean": 7}, "atoms_in_HSE06": {"orbital_that_takes_the_carrier": "By Löwdin's projections at x = 0.5 and one k-point, which can make like atoms differ, it has 46% on N1 (mostly p), 29% on N2 (mostly p) and 6% on N3 (mostly p), and 1% on the half of the atoms that is furthest from the defect.", "bonds_and_near_distances_that_change_most_Å_from_0_to_-1": ["Si5–N2 1.880 → 1.743", "N1–N2 1.229 → 1.323", "Si4–N2 1.826 → 1.744", "Si3–O2 1.817 → 1.770", "N1–Si1 1.728 → 1.682", "Si3–O1 1.703 → 1.674"], "columns": "atom | place at x = 0, in Å from the defect's middle | move to x = 1, in Å | moments at x = 0 and 1, in μB | Bader charges likewise", "nearest_atoms": ["N1 | -0.28 -1.20 -0.89 | -0.13 -0.10 0.40 | 0.00 0.46 | -0.68 -1.02", "O1 | 0.58 -0.29 1.01 | 0.17 0.08 0.23 | 0.00 0.02 | -1.63 -1.67", "O2 | -0.30 1.49 -0.12 | 0.05 -0.12 0.02 | 0.00 0.00 | -1.65 -1.67", "N2 | -0.76 -2.33 -1.00 | -0.12 -0.10 -0.01 | 0.00 0.25 | -1.09 -1.42", "Si1 | -0.80 0.42 -1.16 | 0.05 -0.18 0.07 | 0.00 0.05 | 3.22 3.22", "Si2 | -0.64 -0.53 2.02 | 0.03 0.01 0.00 | 0.00 0.02 | 3.22 3.21", "Si3 | 1.39 1.09 0.42 | 0.03 0.01 0.02 | 0.00 0.00 | 3.23 3.23", "N3 | 0.05 0.39 -2.64 | 0.04 -0.10 0.05 | 0.00 0.04 | -2.33 -2.38", "Si4 | 0.70 -3.41 -1.03 | -0.10 0.08 -0.01 | 0.00 0.02 | 3.17 3.19", "Si5 | -2.56 -2.90 -1.03 | 0.00 -0.02 -0.01 | 0.00 0.03 | 3.15 3.18"]}, "curves_in_HSE06": {"columns": "x | Q in u½Å | the cell's energy in eV above its own minimum, of O_i–O_i(0) | of O_i–O_i(-1). Brackets mark a point that the curve leaves out, as one charge's electrons are changing their state there or before it, and a dash one that wasn't obtained.", "points": ["-1.24 | -3.41 | 2.616 | 4.571", "-0.94 | -2.59 | 1.422 | 3.437", "-0.64 | -1.76 | 0.622 | 2.573", "-0.33 | -0.91 | 0.156 | 1.847", "0.00 | 0.00 | 0.000 | 1.167", "0.25 | 0.69 | 0.082 | 0.712", "0.50 | 1.37 | 0.314 | 0.339", "0.75 | 2.06 | 0.678 | 0.090", "1.00 | 2.75 | 1.144 | 0.000", "1.32 | 3.62 | 1.840 | 0.153", "1.62 | 4.46 | 2.612 | 0.600", "1.95 | 5.37 | (3.574) | 1.390", "2.31 | 6.35 | – | 2.615"]}, "host_crystal": {"primitive_cell_Å": ["0.0000 0.0000 -2.9061", "3.8027 -6.5865 0.0000", "-7.6055 0.0000 0.0000"], "supercell_matrix": [[0, 2, 1], [0, 1, -1], [-4, -1, 0]], "nearest_image_Å": 13.2, "means_over_directions_in_r²SCAN": {"optical_permittivity": 4.02, "static_permittivity": 7.75, "mean_longitudinal_optical_phonon_meV": 130}, "masses_of_one_band_and_valley_in_HSE06": {"electron": {"density_of_states": 0.71, "harmonic_mean": 0.47}, "hole": {"density_of_states": 1.0, "harmonic_mean": 0.96}}}, "notes_on_the_results": {"notes_with_values_in_HSE06_unless_they_name_another_method": ["At the other charge's structure O_i–O_i(0) has a lower electronic state than the one whose values are given: by 0.07 eV in HSE06 (net spin 0 μB), 0.19 eV in DD-r²SCAN (net spin 2 μB), 0.14 eV in HISS (net spin 2 μB) and 0.07 eV in r²SCAN (net spin 0 μB).", "This O_i–O_i(-1) lies 0.17 eV above the lowest that was found at that charge, and so is metastable. The level between the two charges' lowest states is at 1.96 eV from the valence band's edge.", "In HSE06, DD-r²SCAN, HISS and r²SCAN the level stops moving along the line before it reaches the conduction band. An excited state, which an extended curve may follow, or other motions could still take it there, so this doesn't show that electrons are captured slowly."]}, "run_times": ["HSE06 relaxation and search for lower electronic states in our DFT code, 4 runs (170 atoms): 17 to 51 s each on one H100.", "HSE06 in our DFT code: both charges' relaxations, the points of both curves, and the searches for lower electronic states (170 atoms): 171 s on one H100.", "HSE06 relaxation of the perfect supercell, and band edges in the primitive cell, in our DFT code (168 atoms): 12 s on one H200.", "HSE06 electron–phonon couplings with the band edges in our DFT code (170 atoms): 115 s on one H100.", "DD-r²SCAN in our DFT code: both charges' relaxations, the points of both curves, and the searches for lower electronic states (170 atoms): 211 s on one H100.", "DD-r²SCAN relaxation of the perfect supercell, and band edges in the primitive cell, in our DFT code (168 atoms): 16 s on one H200.", "HISS in our DFT code: both charges' relaxations, the points of both curves, and the searches for lower electronic states (170 atoms): 260 s on one H100.", "HISS relaxation of the perfect supercell, and band edges in the primitive cell, in our DFT code (168 atoms): 27 s on one H200.", "r²SCAN in our DFT code: both charges' relaxations, the points of both curves, and the searches for lower electronic states (170 atoms): 787 s on 32 vCPUs (AMD EPYC 9755).", "r²SCAN relaxation of the perfect supercell, and band edges in the primitive cell, in our DFT code (168 atoms): 9 s on 32 vCPUs (AMD EPYC)."]}